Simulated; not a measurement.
{"formula": "K4(H6TeO6)(P4O12)·2H2O", "space_group": "C2/c", "property": "surface energy and band edges", "of": {"face": "(0 0 1)", "terminations": ["H, with O at 0.68 Å, KHO (out of KH2O3) at 0.86 Å and OP at 1.86 Å beneath it as cut", "2 H, with HO2 (out of KH2O3) at 0.35 Å, O at 0.98 Å and Te at 1.62 Å beneath it as cut"]}, "method": {"name": "r²SCAN on a slab, with HSE06 for the band edges that are marked so", "program": "dft", "known_error": "In our tests on ten faces, ionisation energies were on average 0.4 eV off in HSE06 and 0.8 in r²SCAN, and up to 1.1 and 1.7 too low (MgO), and seven faces' affinities 0.3 and 0.4 eV off on average, and up to 0.9 and 1.2; the surface energy is untested."}, "notes": ["The band edges are the crystal's own, and leave out the face's states in the gap, which either side may hold.", "The cut isn't flat, but goes round some atoms.", "The cut breaks 12.6 K–O (2.75 to 3.31 Å) bonds per nm², besides 10.8 H···O (1.61 to 1.97 Å) hydrogen bonds, for the two new faces together.", "The slab's two sides differ, so its energy and stress are their means, and any pair of numbers is in the order of the terminations.", "The slab is bare and stoichiometric. A learned potential (PET-OMat) chose its cut and starting positions, from which r²SCAN relaxed it, with its middle held. A reconstruction may have been missed.", "The values leave out spin–orbit coupling.", "The remaining notes are on the crystal's structure and ground state.", "The gap in r²SCAN is typically 20 to 30% too narrow, by our tests."], "caution": "Some of these results are doubtful; see the notes after them.", "values": {"mean_surface_energy_J_per_m2": 0.27, "ionisation_energy_eV": [7.17, 6.87], "electron_affinity_eV": [2.46, 2.16], "ionisation_energy_hse06_eV": [8.05, 7.74], "electron_affinity_hse06_eV": [2.11, 1.8], "filled_surface_states_above_valence_top_eV": 0.37, "empty_surface_states_below_conduction_bottom_eV": 0.3, "mean_tensile_surface_stress_averaged_over_directions_N_per_m": 0.3, "outer_atoms_move_out_from_slab_middle_A": [{"H": -1.5}, {"H": {"least": -0.33, "greatest": -0.15}}]}, "structure": {"cell": {"a": 9.714, "b": 11.409, "c": 17.082, "beta": 99.28}, "sites": [["K", "4e", 0, 0.0742, 0.25], ["K", "4e", 0, 0.7071, 0.25], ["K", "8f", 0.1706, 0.3788, 0.5689], ["H", "8f", 0.0274, 0.1576, 0.0954], ["H", "8f", 0.111, 0.3194, 0.9778], ["H", "8f", 0.1317, 0.129, 0.9265], ["H", "8f", 0.1444, 0.1188, 0.5972], ["H", "8f", 0.2205, 0.3266, 0.9226], ["P", "8f", 0.0097, 0.3548, 0.3651], ["P", "8f", 0.2042, 0.4359, 0.2636], ["Te", "4a", 0, 0, 0], ["O", "8f", 0.0354, 0.4032, 0.0626], ["O", "8f", 0.083, 0.2392, 0.3695], ["O", "8f", 0.0987, 0.1052, 0.0775], ["O", "8f", 0.1008, 0.4521, 0.3286], ["O", "8f", 0.1204, 0.0431, 0.925], ["O", "8f", 0.1235, 0.3393, 0.2045], ["O", "8f", 0.1312, 0.2904, 0.9271], ["O", "8f", 0.1306, 0.1228, 0.5383], ["O", "8f", 0.1628, 0.1198, 0.6984], ["O", "8f", 0.2074, 0.4487, 0.7238]], "relaxed_in": "r²SCAN", "starting_structure": "a measured one from the Crystallography Open Database", "slab": {"atoms": 156, "thickness_A": 33.7, "surface_cell": {"a": 7.49, "b": 7.49, "gamma": 99.2}}}, "ground_state": {"method": "r²SCAN", "program": "dft", "energy_above_hull_meV_per_atom": 28, "magnetic_order": "none"}, "notes_on_the_results": {"notes": ["Relaxing moves H atoms by up to 1.9 Å, so the values are of a face that has rearranged, and may no longer end as it was cut."]}, "run_times": {"this_property": ["The learned potential PET-OMat, first guess at the structure, which DFT may not use (78 atoms): 28 s on 4 vCPUs (AMD EPYC).", "The learned potential PET-OMat, screening and relaxations of candidate slabs, 5 runs: from 11 s (at most 128 atoms) to 20 min (at most 200 atoms, 7 faces) on 16 vCPUs, summing to 36 min.", "r²SCAN relaxation in a fixed cell, 6 runs (cell with vacuum): from 2.8 min (78 atoms, 9 k-points, 16 steps) to 7.3 min (156 atoms, 3 k-points, 16 steps) on 16 vCPUs (Intel Xeon), summing to 28 min.", "r²SCAN single point, 14 runs: from 6 s (78 atoms, 18 k-points) to 5.2 min (234 atoms, 6 k-points, cell with vacuum) on 16 vCPUs, summing to 23 min.", "r²SCAN single point with band energies, 5 runs: from 11 s (78 atoms, 9 k-points, bands at 1 k-point) to 13 min (234 atoms, 6 k-points, bands at 17 k-points, cell with vacuum) on 16 vCPUs (Intel Xeon), summing to 27 min.", "HSE06 single point with band energies (78 atoms, 9 k-points, bands at 1 k-point): 58 s on 32 vCPUs (Intel Xeon).", "HSE06 single point, 3 runs (cell with vacuum): from 89 s (78 atoms, 4 k-points) to 7.3 min (156 atoms, 2 k-points) on 16 vCPUs (Intel Xeon), summing to 15 min.", "Together these used 35 vCPU-hours.", "These runs were for 3 cuts of its faces together."]}}